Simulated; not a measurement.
{"formula": "Ti3In", "space_group": "I4/mmm", "property": "plasma frequency and Fermi velocity", "method": {"name": "r²SCAN", "program": "The DFT code and BoltzTraP2 26.3.1", "known_error": "In our tests on 28 metals, its plasma frequencies missed the measured ones by 13% in the median and were mostly too high, most of all in the magnets Fe and FeSn, at 1.7 and 2.6 times the measured."}, "notes": ["BoltzTraP2 interpolated the bands from 1101 irreducible k-points. The sums over the Fermi surface are at 300 K, without spin–orbit coupling. The plasma frequency is Drude's, unscreened. All electrons are taken to have one mean free path λ, which isn't calculated. Correlations that make electrons heavier are left out.", "These are the figures of the magnetic order that is given, and can change much with that order.", "The remaining notes are on the crystal's structure and ground state.", "r²SCAN can give a metal moments that are too large, or that the real one lacks, and can choose the wrong order."], "caution": "The crystal's structure or ground state is in some doubt; see the notes after the results.", "values": {"plasma_frequency_eV": 2.2, "rms_fermi_velocity_1e5_m_per_s": 2.28, "resistivity_times_mean_free_path_1e-16_ohm_m2": 26.6, "lowest_plasma_frequency_eV": 1.48, "highest_plasma_frequency_eV": 2.48, "resistivity_times_mean_free_path_along_best_axis_1e-16_ohm_m2": 22.3, "resistivity_times_mean_free_path_along_worst_axis_1e-16_ohm_m2": 43.0}, "structure": {"cell": {"a": 4.066, "c": 8.83}, "sites": [["Ti", "2a", 0, 0, 0], ["Ti", "4d", 0, 0.5, 0.25], ["In", "2b", 0, 0, 0.5]], "relaxed_in": "r²SCAN", "starting_structure": "a calculated one from the Open Quantum Materials Database"}, "ground_state": {"method": "r²SCAN", "program": "dft", "energy_above_hull_meV_per_atom": 0, "magnetic_order": "antiferromagnetic"}, "notes_on_the_results": {"notes": ["The plasma frequency is 2.48 eV in the ab plane and 1.48 along c, with a root mean square of 2.20. On their own k-mesh, these sums have 0.65 states per eV and atom at the Fermi level.", "The resistivity times λ is 22.3 × 10⁻¹⁶ Ω m² in the ab plane and 43.0 along c, with a harmonic mean of 26.6.", "The remaining notes are on the crystal's structure and ground state.", "In its magnetic order, a distortion strains the crystal by up to 1.5% and shifts atoms by up to 0.02 Å, which is averaged out in the structure that is given."]}, "run_times": {"this_property": ["r²SCAN single point with band energies, 5 runs (8 atoms, 1,600 k-points, spin-polarised): from 23 s (bands at 320 k-points) to 2.3 min (bands at 404 k-points) on 16 vCPUs, summing to 5.2 min.", "BoltzTraP2, band interpolation and Boltzmann transport, 3 runs (8 atoms, 12 bands): from 4 s (148 irreducible k-points) to 6 s (1,101 irreducible k-points) on 4 vCPUs (AMD EPYC), summing to 14 s.", "Together these used 84 vCPU-minutes."]}}